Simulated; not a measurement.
{"formula": "RaGdCuTe3", "space_group": "Cmcm", "property": "relaxed structure and formation energy", "method": {"name": "r²SCAN+rVV10", "program": "dft", "known_error": "On compounds with a large volume per atom in our tests, it missed measured formation enthalpies by 0.06 eV per atom and volumes by 1.7% on average."}, "notes": ["DFT took every step of the relaxation. No distortion of lower symmetry was looked for, except any that an order of spins or orbitals brings, so the crystal may be unstable against one.", "The values with spin–orbit coupling rest on a further run, with no atom moved and the spins started along c. All the others leave it out.", "The hull is built from a list of measured and predicted phases of these elements, in the same method. Most of those were relaxed by a learned potential and then loosely by DFT, which in a few left the potential's cell as it was.", "In our tests the cohesive energies of 22 transition metals missed by 0.4 eV per atom on average, and a compound carries its elements' errors in proportion.", "A label such as Te1 counts that element's sites, in the structure's order.", "Nearly all the compounds of Ra from which the hull is built are copies of like elements' compounds, so a missing competing phase is likelier than usual.", "Radium has no stable isotope, so this crystal is radioactive.", "Its gap is called direct or indirect in the zone of the magnetic cell, which is twice as large as the crystal's primitive cell and folds its bands.", "Without spin–orbit coupling, a narrow gap in r²SCAN+rVV10 of a compound of Sb, Te, Hg or Tl can be too wide as well as too narrow.", "With spin–orbit coupling a gap in r²SCAN+rVV10 is usually too narrow, so it needn't be nearer the real one than the gap without.", "r²SCAN+rVV10 can choose the wrong magnetic order, or give one to a crystal that really has none."], "caution": "Some of these results are doubtful; see the notes after them.", "values": {"formation_energy_eV_per_atom": -1.435, "energy_above_hull_meV_per_atom": 0, "cohesive_energy_eV_per_atom": 4.37, "band_gap_eV": 0.88, "gap_is_direct": false, "least_direct_gap_eV": 1.19, "density_g_per_cm3": 7.12, "volume_Å3_per_atom": 32.24, "magnetic_order": "antiferromagnetic", "kind_of_order_is_decided_in_this_method": false, "net_moment_μB_per_formula_unit": 0.0, "formation_energy_with_spin_orbit_eV_per_atom": -1.427, "band_gap_with_spin_orbit_eV": 0.69, "dimensions_of_bonding": 3, "is_polar": false, "nearest_neighbours_Å": {"Cu–Te": 2.65, "Gd–Te": 3.03, "Ra–Te": 3.54}, "neighbours": {"Ra": "8 Te (2 at 3.54, 4 at 3.59 and 2 at 3.95 Å)", "Gd": "6 Te (2 at 3.03 and 4 at 3.11 Å) [GdTe₆ octahedron]", "Cu": "4 Te (2 at 2.65 and 2 at 2.69 Å) [CuTe₄ tetrahedron]", "Te1": "2 Cu at 2.69 Å (112° apart), 2 Gd at 3.03 Å and 2 Ra at 3.54 Å", "Te2": "1 Cu at 2.65 Å, 2 Gd at 3.11 Å and 3 Ra (2 at 3.59 and 1 at 3.95 Å)"}, "shortest_distances_of_other_pairs_Å": {"Gd–Cu": 3.67, "Ra–Cu": 3.98}, "lowest_mixture_of_other_formulas": [{"formula": "RaGd2Te4", "space_group": "Pnma", "share_of_atoms": 0.583, "formation_energy_eV_per_atom": -1.791, "structure_is_by_analogy": true}, {"formula": "Cu7Te4", "space_group": "P-3m1", "share_of_atoms": 0.229, "formation_energy_eV_per_atom": -0.071, "structure_is_from": "OQMD"}, {"formula": "RaTe", "space_group": "Fm-3m", "share_of_atoms": 0.167, "formation_energy_eV_per_atom": -1.994, "structure_is_by_analogy": true}, {"formula": "Cu", "share_of_atoms": 0.021}], "energy_above_that_mixture_meV_per_atom": -42}, "structure": {"cell": {"a": 4.466, "b": 15.094, "c": 11.478}, "sites": [["Ra", "4c", 0, 0.2533, 0.25], ["Gd", "4a", 0, 0, 0], ["Cu", "4c", 0, 0.535, 0.25], ["Te", "4c", 0, 0.9354, 0.25], ["Te", "8f", 0, 0.3646, 0.561]], "relaxed_in": "r²SCAN+rVV10", "before_relaxation": {"source": "a guess, made by putting other elements into another crystal's structure, with its cell estimated from like compounds, by learned potentials and a fit to DFT's volumes", "space_group": "Cmcm", "cell": {"a": 4.532, "b": 15.246, "c": 11.628}, "sites": [["Ra", "4c", 0, 0.2491, 0.25], ["Gd", "4a", 0, 0, 0], ["Cu", "4c", 0, 0.5305, 0.25], ["Te", "4c", 0, 0.9293, 0.25], ["Te", "8f", 0, 0.3644, 0.5652]]}}, "notes_on_the_results": {"notes": ["Through its 8 Te, Ra shares faces with 2 Ra, edges with 4 Ra, 6 Gd and 3 Cu, and corners with 4 Gd and 4 Cu. Through its 6 Te, Gd shares edges with 6 Ra, 2 Gd and 4 Cu, and corners with 4 Ra and 2 Gd (Gd–Te–Gd 142°). Through its 4 Te, Cu shares edges with 3 Ra and 4 Gd, and corners with 4 Ra and 2 Cu (Cu–Te–Cu 112°).", "The formation energy is relative to bcc Ra, ferromagnetic hcp Gd, fcc Cu and trigonal Te.", "No other structure of this formula was found to lie lower.", "The relaxed crystal is itself among the listed phases, one built by analogy with a form of BaGdCuTe₃.", "The magnetic order is undecided, since the lowest states are too close to rank with confidence.", "The gap depends on the order: in r²SCAN+rVV10 and on the same k-points, another state, with a net moment of 7.0 μB per formula unit, has a gap that is 0.24 eV narrower.", "Its band edges weren't searched for again with spin–orbit coupling, so its gap with that may be too wide."]}, "run_times": {"relaxation_and_ground_state": ["r²SCAN+rVV10 single point, 3 runs (12 atoms, spin-polarised): from 3.2 min (48 k-points, light settings) to 13 min (24 k-points) on 4 vCPUs (Intel Xeon), summing to 19 min.", "r²SCAN+rVV10 single point, 13 runs (spin-polarised): from 1.7 min (12 atoms, 48 k-points, light settings) to 8.1 min (24 atoms, 24 k-points, light settings) on 16 vCPUs (Intel Xeon), summing to 44 min.", "r²SCAN+rVV10 relaxation (12 atoms, 81 k-points, spin-polarised, 8 steps): 6.6 min on 16 vCPUs (Intel Xeon).", "r²SCAN+rVV10 single point with band energies, 4 runs (24 atoms, spin-polarised): from 4.1 min (20 k-points, bands at 14 k-points) to 10 min (72 k-points, bands at 86 k-points) on 16 vCPUs (Intel Xeon), summing to 28 min.", "r²SCAN+rVV10+SOC single point with band energies, with its SCF unconverged (24 atoms, 20 k-points, bands at 14 k-points): 80 min on 16 vCPUs (Intel Xeon).", "r²SCAN+rVV10+SOC single point with band energies (24 atoms, 20 k-points, bands at 14 k-points): 27 min on 16 vCPUs (Intel Xeon).", "Together these used 51 vCPU-hours."]}}